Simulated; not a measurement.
{"formula": "Sn", "space_group": "P6/mmm", "property": "plasma frequency and Fermi velocity", "method": {"name": "r²SCAN", "program": "The DFT code and BoltzTraP2 26.3.1", "known_error": "In our tests on 28 metals, its plasma frequencies missed the measured ones by 13% in the median and were mostly too high, most of all in the magnets Fe and FeSn, at 1.7 and 2.6 times the measured."}, "notes": ["BoltzTraP2 interpolated the bands from 528 irreducible k-points. The sums over the Fermi surface are at 300 K, without spin–orbit coupling. The plasma frequency is Drude's, unscreened. All electrons are taken to have one mean free path λ, which isn't calculated. Correlations that make electrons heavier are left out.", "The remaining notes are on the crystal's structure and ground state.", "r²SCAN puts grey tin, the reference for Sn, about 0.1 eV per atom too far below white tin, the metal (against the real difference in Mehl et al., arXiv:2010.07168). So a metal's formation energy can be about 0.1 eV too high for each Sn atom, as our fit to measured intermetallics also finds, with a wide scatter. That changes its energy above the hull only where elemental Sn is a competing phase."], "caution": "The crystal's structure or ground state is in some doubt; see the notes after the results.", "structure": {"cell": {"a": 3.241, "c": 3.025}, "sites": [["Sn", "1a", 0, 0, 0]], "relaxed_in": "r²SCAN", "starting_structure": "a calculated one from the Open Quantum Materials Database"}, "values": {"plasma_frequency_eV": 10.31, "rms_fermi_velocity_1e5_m_per_s": 15.5, "resistivity_times_mean_free_path_1e-16_ohm_m2": 7.33, "lowest_plasma_frequency_eV": 10.06, "highest_plasma_frequency_eV": 10.44, "resistivity_times_mean_free_path_along_best_axis_1e-16_ohm_m2": 7.24, "resistivity_times_mean_free_path_along_worst_axis_1e-16_ohm_m2": 7.52}, "ground_state": {"method": "r²SCAN", "program": "dft", "energy_above_hull_meV_per_atom": 136, "magnetic_order": "none"}, "notes_on_the_results": {"notes": ["The plasma frequency is 10.44 eV in the ab plane and 10.06 along c, with a root mean square of 10.31. On their own k-mesh, these sums have 0.47 states per eV and atom at the Fermi level.", "The resistivity times λ is 7.24 × 10⁻¹⁶ Ω m² in the ab plane and 7.52 along c, with a harmonic mean of 7.33.", "The remaining notes are on the crystal's structure and ground state.", "Another structure of this formula, a measured one (COD 9008568) in space group Fd-3m, lies 135 meV per atom below the crystal."]}, "run_times": {"this_property": ["r²SCAN single point with band energies, 3 runs (1 atom, 1,872 k-points): from 4 s (bands at 192 k-points) to 6 s (bands at 320 k-points) on 4 vCPUs (AMD EPYC), summing to 16 s.", "BoltzTraP2, band interpolation and Boltzmann transport, 2 runs (1 atom, 3 bands): 6 s (192 irreducible k-points) and 7 s (528 irreducible k-points) on 4 vCPUs (Intel Xeon).", "Together these used 1.9 vCPU-minutes."]}}